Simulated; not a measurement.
{"formula": "K6SnBr8", "space_group": "R-3", "property": "refractive index and optical absorption", "method": {"name": "r²SCAN+rVV10 by independent particles, moved to HSE06's gap, without excitons, local fields, phonons or spin–orbit coupling", "program": "dft", "known_error": "In our tests on 54 crystals with direct gaps over 1.2 eV, it missed the refractive index measured below the gap by 3% on average, while Abbe numbers were about a quarter too high, and absorption near the edge was often only half the measured."}, "notes": ["The onsets rest on HSE06's gap, which is too narrow in such halides, and leave out excitons, which lower a real edge and so take back part of that error. In our tests on five, that gap lay from 1.5 eV under the measured edge of absorption to 0.3 above it.", "Coordinates of k are in the reciprocal axes of the conventional cell.", "The remaining notes are on the crystal's structure and ground state.", "The gap of a halide in r²SCAN+rVV10 is typically 25 to 35% too narrow, by our tests.", "With spin–orbit coupling a gap in r²SCAN+rVV10 is usually too narrow, so it needn't be nearer the real one than the gap without."], "caution": "Some of these results are doubtful; see the notes after them.", "structure": {"cell": {"a": 9.607, "c": 19.312}, "sites": [["K", "18f", 0.0147, 0.4002, 0.9219], ["Sn", "3a", 0, 0, 0], ["Br", "6c", 0, 0, 0.3392], ["Br", "18f", 0.0093, 0.2586, 0.0883]], "relaxed_in": "r²SCAN+rVV10", "starting_structure": "a calculated one from the Alexandria database"}, "values": {"refractive_index_at_long_wavelengths": 1.78, "electronic_permittivity": 3.18, "refractive_index_at_589_nm": 1.84, "refractive_index_at_589_nm_by_polarisation": {"across c": 1.84, "along c": 1.83}, "birefringence_at_long_wavelengths": 0.004, "birefringence_at_589_nm": 0.006, "abbe_number": 19, "onset_of_direct_absorption_at_1_per_μm_eV": 4.32, "onset_above_band_gap_eV": 0.08, "onset_of_direct_absorption_at_10_per_μm_eV": 4.33, "direct_absorption_at_589_nm_per_μm": 0, "efficiency_of_an_ideal_solar_cell_0.5_μm_thick_by_direct_absorption_percent": 0.0}, "ground_state": {"method": "r²SCAN+rVV10", "program": "dft", "energy_above_hull_meV_per_atom": 32, "magnetic_order": "none"}, "notes_on_the_results": {"notes": ["Every transition is moved up by 0.52 eV, which makes the least direct gap 4.32 eV, as in HSE06. The band gap in HSE06 is 4.25 eV, and without phonons nothing is absorbed between the two.", "The transition across r²SCAN+rVV10's least direct gap, at the zone-boundary point k = (0.5, 0, 0.5), is allowed: its Kane energy 2|p|²/m is 1.38 eV, as a mean over polarisations (2.0 across c and 0.06 along c).", "The polarisations' onsets lie close together: their spread, from where one reaches 1 per μm to where all do, is 0.03 eV.", "Up to 11 eV, the mean ε₂, smoothed by 0.1 eV, has peaks of 5.2 at 4.6 eV, 1.2 at 5.5 eV, 5.5 at 6.3 eV and 4.3 at 8.9 eV.", "Spin–orbit coupling, which is left out, narrows the least direct gap by 0.12 eV, and may move the onsets by as much.", "The remaining notes are on the crystal's structure and ground state.", "Another structure of this formula, one built by analogy in space group Fm-3m, lies 20 meV per atom below the crystal."]}, "run_times": {"this_property": ["HSE06 single point with band energies (15 atoms, 16 k-points, bands at 3 k-points): 36 s on 16 vCPUs (Intel Xeon).", "r²SCAN+rVV10 single point with independent-particle optics (15 atoms, 50 k-points, 150 bands, k·p interpolation between the k-points): 62 s on 4 vCPUs (Intel Xeon).", "r²SCAN+rVV10 single point with independent-particle optics (15 atoms, 50 k-points, 1 k-point for the optics, 42 empty bands): 59 s on 4 vCPUs (Intel Xeon).", "Together these used 18 vCPU-minutes."]}}